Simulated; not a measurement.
{"formula": "PdAg2S", "space_group": "Cmcm", "property": "optical response and colour of a metal", "method": {"name": "r²SCAN", "program": "dft", "known_error": "In our tests on 21 metals, its reflectance near 633 nm missed the measured one by 4 percentage points in the median, but by 19 to 28 in copper, TiN and AuAl₂, and in an earlier test by 38 in VN."}, "notes": ["The spectrum is that of independent particles, without local fields or spin–orbit coupling. The free electrons' damping isn't calculated, but taken as 0.1 eV. The transitions between bands are smeared by 0.1 eV, and their lifetimes, which would smooth peaks and dips, are left out.", "A reflectance is a flat surface's at normal incidence, and the colour is that of its mirror reflection in daylight. They and ε are means over polarisations. The film is free-standing and has that mean ε, and the sunlight is AM1.5G. The sphere is far smaller than the wavelength, and a value for a range is a mean over photon energy.", "r²SCAN puts the filled d bands of Ag too high, so any transitions from them begin too low, in a true metal by some tenths of an eV.", "The lowest plasmon is taken as the first energy at which ε₁ rises through zero with an ε₂ under 2, or under 5 if that zero is sharp.", "The remaining notes are on the crystal's structure and ground state.", "r²SCAN puts Cu's and Ag's filled d levels too high, so such a compound's gap is typically 0.6 to 1.1 eV too narrow, and can close."], "structure": {"cell": {"a": 8.034, "b": 5.817, "c": 5.949}, "sites": [["Pd", "4a", 0, 0, 0], ["Ag", "8g", 0.1917, 0.3285, 0.25], ["S", "4c", 0, 0.6951, 0.25]], "relaxed_in": "r²SCAN", "starting_structure": "a calculated one from the Open Quantum Materials Database"}, "values": {"unscreened_plasma_energy_of_free_electrons_eV": 2.17, "least_unscreened_plasma_energy_over_polarisations_eV": 1.15, "polarisation_of_plasmon_and_onset": "along c", "lowest_plasmon_eV": null, "interband_onset_eV": null, "reflectance_percent": {"450 nm": 40, "550 nm": 39, "633 nm": 37, "650 nm": 37}, "permittivity_at_633_nm": {"ε1": 7.6, "ε2": 10}, "interband_ε2": {"0.5 eV": 14, "0.75 eV": 15, "1 eV": 14, "1.25 eV": 14, "1.5 eV": 14, "2 eV": 10, "3 eV": 12, "5 eV": 5.5}, "colour_CIELAB": {"L*": 69, "a*": -1, "b*": -1, "C*": 2}, "sunlight_absorbed_by_an_opaque_piece_percent": 57, "daylight_through_a_10_nm_film_percent": 36, "width_of_hyperbolic_range_eV": 0.01, "absorption_of_a_small_sphere_in_water_um2_per_um3": {"400 to 700 nm": 14, "700 to 1350 nm": 6.6}, "mean_interband_ε2_from_800_to_2500_nm": 14}, "ground_state": {"method": "r²SCAN", "program": "dft", "energy_above_hull_meV_per_atom": 38, "magnetic_order": "none"}, "notes_on_the_results": {"notes": ["The free electrons' plasma energy is 2.17 eV (1.2 along a, 1.7 along b and 3.1 along c). The plasmon is given for light polarised along c, where the crystal conducts best. That polarisation's ε₁ first rises through zero at 1.51 eV, but with an ε₂ of 9.4 that is too damped to count as a plasmon. That polarisation has no plasmon up to 24 eV.", "Up to 8 eV, the mean ε₂ of the transitions between bands has local peaks of 16 at 0.6 eV and 12 at 2.8 eV. For light polarised along c, the ε₂ of the transitions between bands is already over 1 at 0.3 eV, the lowest energy that is looked at, so no onset is given.", "At 633 nm, by axis, ε is 6.0 + 14i along a, 13 + 9.4i along b and 4.2 + 7.3i along c. Depending on the polarisation, it reflects 43% along a, 38% along b and 30% along c, a contrast of 13 points.", "The absorption of a small sphere of it in water has no strong, clear peak between 0.5 and 5 eV, but rises to 53 μm² per μm³ by 5 eV. The sphere's plasmon needs ε₁ near −3.5 and a small ε₂.", "From 0.3 eV, the lowest energy that is looked at, to 1.50 eV, ε₁ is negative for one polarisation and positive for another, and that is the widest of several such stretches. But to count as hyperbolic it has to be larger in size than ε₂ in both, and no such range is 0.05 eV wide. Within that stretch it comes nearest at 0.30 eV, where ε is 12 + 6.9i along a, −10 + 12i along b and −56 + 50i along c."]}, "run_times": {"this_property": ["r²SCAN single point with independent-particle optics (8 atoms, 432 k-points, 52 empty bands): 17 min on 4 vCPUs (AMD EPYC)."]}}